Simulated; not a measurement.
{"formula": "La(SeO4)Cl", "space_group": "C2/m", "property": "electric field gradients and quadrupole couplings", "method": {"name": "r²SCAN", "program": "dft", "known_error": "In our tests on 74 crystals, 83 quadrupole couplings of various elements lay typically 10% from the measured ones, and within 25% four times in five, though small ones can be far off."}, "notes": ["The gradients are for atoms at rest. Vzz is the tensor's principal value of largest size. A coupling is the size of eQVzz/h, for the isotope's tabulated quadrupole moment Q (Stone, IAEA, INDC(NDS)-0833, 2021). A site's number counts its element's sites in the structure's order.", "The remaining notes are on the crystal's structure and ground state.", "The gap in r²SCAN is typically 20 to 30% too narrow, by our tests."], "caution": "Some of these results are doubtful; see the notes after them.", "values": {"sites": {"La": {"Vzz_1e21_V_per_m2": -2.54, "asymmetry": 0.76, "isotope": "139La", "quadrupole_coupling_size_MHz": 12.7, "highest_NQR_line_MHz": 2.54}, "Se": {"Vzz_1e21_V_per_m2": 3.71, "asymmetry": 0.9}, "Cl": {"Vzz_1e21_V_per_m2": 3.15, "asymmetry": 0.47, "Vzz_axis": "at 39° to its shortest bond (to La)", "isotope": "35Cl", "quadrupole_coupling_size_MHz": 6.22, "highest_NQR_line_MHz": 3.22}, "O1": {"Vzz_1e21_V_per_m2": 17.8, "asymmetry": 0.15, "isotope": "17O", "quadrupole_coupling_size_MHz": 11.0, "highest_NQR_line_MHz": 3.3}, "O2": {"Vzz_1e21_V_per_m2": 18.1, "asymmetry": 0.09, "isotope": "17O", "quadrupole_coupling_size_MHz": 11.2, "highest_NQR_line_MHz": 3.35}, "O3": {"Vzz_1e21_V_per_m2": 17.0, "asymmetry": 0.18, "isotope": "17O", "quadrupole_coupling_size_MHz": 10.5, "highest_NQR_line_MHz": 3.14}}}, "structure": {"cell": {"a": 10.283, "b": 7.422, "c": 6.891, "beta": 104.22}, "sites": [["La", "4i", 0.2252, 0, 0.1391], ["Se", "4i", 0.3645, 0, 0.7371], ["Cl", "4i", 0.0252, 0, 0.7654], ["O", "4i", 0.2823, 0, 0.5038], ["O", "4i", 0.4749, 0, 0.239], ["O", "8j", 0.1826, 0.3275, 0.1415]], "relaxed_in": "r²SCAN", "starting_structure": "a calculated one from the Alexandria database"}, "ground_state": {"method": "r²SCAN", "program": "dft", "energy_above_hull_meV_per_atom": 0, "magnetic_order": "none"}, "notes_on_the_results": {"notes": ["By Löwdin's projections, Cl's p orbital along the axis of Vzz holds 1.77 electrons, and the two across it 1.86 each on average. These counts move charge from anions to cations, so they compare only between sites with like neighbours, and to about 0.03 electron. In our tests an imbalance of under 0.2 electron followed the gradient poorly.", "Where the asymmetry is near 1, Vzz's sign and axis say little."]}, "run_times": {"this_property": ["r²SCAN single point with electric field gradients (14 atoms, 160 k-points): 16 s on 4 vCPUs (AMD EPYC).", "r²SCAN single point (14 atoms, 160 k-points): 34 s on 4 vCPUs (Intel Xeon).", "Together these used 3.3 vCPU-minutes."]}}